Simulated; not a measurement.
{"formula": "WCo3", "space_group": "I4/mmm", "property": "optical response and colour of a metal", "method": {"name": "r²SCAN", "program": "dft", "known_error": "In our tests on 21 metals, its reflectance near 633 nm missed the measured one by 4 percentage points in the median, but by 19 to 28 in copper, TiN and AuAl₂, and in an earlier test by 38 in VN."}, "notes": ["The spectrum is that of independent particles, without local fields or spin–orbit coupling. The free electrons' damping isn't calculated, but taken as 0.1 eV. The transitions between bands are smeared by 0.1 eV, and their lifetimes, which would smooth peaks and dips, are left out.", "A reflectance is a flat surface's at normal incidence, and the colour is that of its mirror reflection in daylight. They and ε are means over polarisations. The film is free-standing and has that mean ε, and the sunlight is AM1.5G. The sphere is far smaller than the wavelength, and a value for a range is a mean over photon energy. The dip is the lowest clear local minimum from 390 to 750 nm, and its place is only rough.", "These are the figures of the magnetic order that is given, and can change much with that order. The plasma energy and colour can be far off if the moments are false.", "The lowest plasmon is taken as the first energy at which ε₁ rises through zero with an ε₂ under 2, or under 5 if that zero is sharp. The strongest peak of energy loss can lie far higher. Over 8 eV ε₁ often grazes zero, so the plasmon can be many eV wide, and another zero could have counted. Its energy hasn't been tested against measurement.", "The remaining notes are on the crystal's structure and ground state.", "r²SCAN puts the magnetic metals Cr, Fe and Co too low in energy beside many of their compounds, so one that has been made can seem unstable, most of all where that element is among its competing phases.", "r²SCAN can give a metal moments that are too large, or that the real one lacks, and can choose the wrong order."], "structure": {"cell": {"a": 3.602, "c": 7.093}, "sites": [["W", "2a", 0, 0, 0], ["Co", "2b", 0, 0, 0.5], ["Co", "4d", 0, 0.5, 0.25]], "relaxed_in": "r²SCAN", "starting_structure": "a calculated one from the Open Quantum Materials Database"}, "values": {"unscreened_plasma_energy_of_free_electrons_eV": 4.53, "least_unscreened_plasma_energy_over_polarisations_eV": 4.36, "polarisation_of_plasmon_and_onset": "along c", "lowest_plasmon_eV": 17.6, "interband_onset_eV": null, "reflectance_percent": {"450 nm": 62, "550 nm": 57, "633 nm": 58, "650 nm": 58}, "permittivity_at_633_nm": {"ε1": 8.7, "ε2": 32}, "dip_in_reflectance": {"wavelength_nm": 550, "reflectance_percent": 57}, "interband_ε2": {"0.5 eV": 30, "0.75 eV": 30, "1 eV": 40, "1.25 eV": 51, "1.5 eV": 44, "2 eV": 32, "3 eV": 39, "5 eV": 9.8}, "colour_CIELAB": {"L*": 81, "a*": 1, "b*": -4, "C*": 4}, "sunlight_absorbed_by_an_opaque_piece_percent": 38, "daylight_through_a_10_nm_film_percent": 12, "width_of_hyperbolic_range_eV": 0.0, "absorption_of_a_small_sphere_in_water_um2_per_um3": {"400 to 700 nm": 6.7, "700 to 1350 nm": 2.8}, "mean_interband_ε2_from_800_to_2500_nm": 40}, "ground_state": {"method": "r²SCAN", "program": "dft", "energy_above_hull_meV_per_atom": 137, "magnetic_order": "ferromagnetic"}, "notes_on_the_results": {"notes": ["The free electrons' plasma energy is 4.53 eV (4.4 across c and 4.9 along c). The plasmon is given for light polarised along c, where the crystal conducts best. That polarisation's ε₁ first rises through zero at 0.74 eV, but with an ε₂ of 44 that is too damped to count as a plasmon. The lowest zero that is sharp, or has little loss, is the plasmon at 17.60 eV.", "Up to 8 eV, the mean ε₂ of the transitions between bands has local peaks of 51 at 1.3 eV and 39 at 3.0 eV. For light polarised along c, the ε₂ of the transitions between bands is already over 1 at 0.3 eV, the lowest energy that is looked at, so no onset is given. A clear window, in which it stays under 1 just above the plasmon, is looked for only where the plasmon lies under 5 eV.", "At 633 nm, depending on the polarisation, it reflects 60% across c and 54% along c, a contrast of 6 points.", "The absorption of a small sphere of it in water has no strong, clear peak between 0.5 and 5 eV, but rises to 44 μm² per μm³ by 5 eV. The sphere's plasmon needs ε₁ near −3.5 and a small ε₂.", "From 2.78 eV to 3.05 eV, ε₁ is negative for one polarisation and positive for another, and that is the widest of several such stretches. But to count as hyperbolic it has to be larger in size than ε₂ in both, and no such range is 0.05 eV wide. Within that stretch it comes nearest at 2.97 eV, where ε is −5.4 + 38i across c and 6.7 + 42i along c.", "The remaining notes are on the crystal's structure and ground state.", "Another structure of this formula, a measured one (COD 1524836) in space group P6_3/mmc, lies 49 meV per atom below the crystal."]}, "run_times": {"this_property": ["r²SCAN single point with independent-particle optics (4 atoms, 4,800 k-points, 36 empty bands, spin-polarised): 20 min on 4 vCPUs (AMD EPYC)."]}}